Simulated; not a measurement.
{"formula": "CrPd14Ga", "space_group": "P4/mmm", "property": "plasma frequency and Fermi velocity", "method": {"name": "r²SCAN", "program": "The DFT code and BoltzTraP2 26.3.1", "known_error": "In our tests on 28 metals, its plasma frequencies missed the measured ones by 13% in the median and were mostly too high, most of all in the magnets Fe and FeSn, at 1.7 and 2.6 times the measured."}, "notes": ["BoltzTraP2 interpolated the bands from 10500 irreducible k-points. The sums over the Fermi surface are at 300 K, without spin–orbit coupling. The plasma frequency is Drude's, unscreened. All electrons are taken to have one mean free path λ, which isn't calculated. Correlations that make electrons heavier are left out.", "These are the figures of the magnetic order that is given, and can change much with that order.", "The remaining notes are on the crystal's structure and ground state.", "r²SCAN puts the magnetic metals Cr, Fe and Co too low in energy beside many of their compounds, so one that has been made can seem unstable, most of all where that element is among its competing phases.", "r²SCAN can give a metal moments that are too large, or that the real one lacks, and can choose the wrong order."], "values": {"plasma_frequency_eV": 4.38, "rms_fermi_velocity_1e5_m_per_s": 2.96, "resistivity_times_mean_free_path_1e-16_ohm_m2": 9.02, "lowest_plasma_frequency_eV": 3.97, "highest_plasma_frequency_eV": 4.56, "resistivity_times_mean_free_path_along_best_axis_1e-16_ohm_m2": 8.44, "resistivity_times_mean_free_path_along_worst_axis_1e-16_ohm_m2": 10.4, "spin_polarisation_of_current_percent": 3}, "structure": {"cell": {"a": 5.525, "c": 7.752}, "sites": [["Cr", "1a", 0, 0, 0], ["Pd", "1b", 0, 0, 0.5], ["Pd", "1d", 0.5, 0.5, 0.5], ["Pd", "2e", 0, 0.5, 0.5], ["Pd", "2f", 0, 0.5, 0], ["Pd", "8r", 0.2504, 0.2504, 0.2439], ["Ga", "1c", 0.5, 0.5, 0]], "relaxed_in": "r²SCAN", "starting_structure": "a calculated one from the Alexandria database"}, "ground_state": {"method": "r²SCAN", "program": "dft", "energy_above_hull_meV_per_atom": 16, "magnetic_order": "ferromagnetic"}, "notes_on_the_results": {"notes": ["The plasma frequency is 4.56 eV in the ab plane and 3.97 along c, with a root mean square of 4.38.", "The resistivity times λ is 8.44 × 10⁻¹⁶ Ω m² in the ab plane and 10.4 along c, with a harmonic mean of 9.02.", "The mean plasma frequency is 3.14 eV for the majority spin and 3.05 eV for the minority spin, which add in squares. In these sums the two spins have 0.81 and 0.43 states per eV and atom, with root-mean-square velocities of 2.63 and 3.49 × 10⁵ m/s. With one relaxation time, the current's spin polarisation is 3%, in favour of the majority spin."]}, "run_times": {"this_property": ["r²SCAN single point with band energies, 79 runs (16 atoms, 1,536 k-points, spin-polarised): from 42 s (bands at 40 k-points) to 4.4 min (bands at 262 k-points) on 16 vCPUs, summing to 2.8 h.", "BoltzTraP2, band interpolation and Boltzmann transport, 5 runs (16 atoms, 35 bands): from 7 s (40 irreducible k-points) to 37 s (1,443 irreducible k-points) on 4 vCPUs, summing to 83 s.", "BoltzTraP2, band interpolation and Boltzmann transport, 2 runs (16 atoms, 35 bands): 1.9 min (3,825 irreducible k-points) and 12 min (10,500 irreducible k-points) on 32 vCPUs (AMD EPYC).", "Together these used 53 vCPU-hours."]}}